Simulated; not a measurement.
{"formula": "SrPd9As2", "space_group": "I4_1/amd", "property": "relaxed structure and formation energy", "method": {"name": "r²SCAN", "program": "dft", "known_error": "On alloys and other crystals with few anions or none in our tests, it missed measured formation enthalpies by 0.05 eV per atom and volumes by 1.5% on average. Its competing phases and elements may have used any of our builds. Put on one zero, their energies agreed within 0.13 meV per atom in nine of ten, but about one magnetic run in fifty ended in another state."}, "notes": ["A learned potential took the relaxation's first steps, and DFT finished it. No distortion of lower symmetry was looked for, except any that an order of spins or orbitals brings, so the crystal may be unstable against one.", "The hull is built from a list of measured and predicted phases of these elements, in the same method. Most of those were relaxed by a learned potential and then loosely by DFT, which in a few left the potential's cell as it was.", "In our tests the cohesive energies of 22 transition metals missed by 0.4 eV per atom on average, and a compound carries its elements' errors in proportion.", "The states at the Fermi level are averaged over about 0.1 eV.", "A label such as Pd1 counts that element's sites, in the structure's order.", "The formation energy is relative to fcc Sr (ferromagnetic in r²SCAN, unlike the real metal; the moments lower that metal by about 8 meV per Sr atom), fcc Pd (ferromagnetic in r²SCAN, unlike the real metal; the moments lower that metal by about 10 meV per Pd atom) and black As (not its usual form).", "Our list of phases has no other structure of this formula, so none was compared."], "values": {"formation_energy_eV_per_atom": -0.402, "energy_above_hull_meV_per_atom": 53, "cohesive_energy_eV_per_atom": 4.1, "band_gap_eV": 0.0, "states_at_fermi_level_per_eV_per_atom": 0.45, "unenhanced_sommerfeld_coefficient_mJ_per_K2_per_mol_of_atoms": 1.05, "density_g_per_cm3": 9.8, "volume_Å3_per_atom": 16.89, "magnetic_order": "none", "dimensions_of_bonding": 3, "is_polar": false, "nearest_neighbours_Å": {"Pd–As": 2.56, "Sr–Pd": 3.32}, "neighbours": {"Sr": "18 Pd (8 at 3.32, 2 at 3.36 and 8 at 3.58 Å) and 4 As at 3.73 Å", "Pd1": "4 As at 2.87 Å, 8 Pd at 2.87 Å and 2 Sr at 3.36 Å", "Pd2": "2 As at 2.56 and 2.64 Å, 8 Pd at 2.69 to 2.93 Å and 2 Sr at 3.32 and 3.58 Å", "As": "10 Pd (4 at 2.56, 4 at 2.64 and 2 at 2.87 Å) and 2 Sr at 3.73 Å [AsPd₁₀Sr₂ icosahedron]"}, "lowest_mixture_of_other_formulas": [{"formula": "Pd5As", "space_group": "C2/m", "share_of_atoms": 0.571, "formation_energy_eV_per_atom": -0.273, "structure_is_from": "the Materials Project"}, {"formula": "SrPd3As", "space_group": "I4_1md", "share_of_atoms": 0.357, "formation_energy_eV_per_atom": -0.761, "structure_is_by_analogy": true}, {"formula": "SrPd5", "space_group": "P6/mmm", "share_of_atoms": 0.071, "formation_energy_eV_per_atom": -0.382, "structure_is_from": "the Materials Project"}], "energy_above_that_mixture_meV_per_atom": 53}, "structure": {"origin_choice": 2, "cell": {"a": 10.976, "c": 6.728}, "sites": [["Sr", "4a", 0, 0.75, 0.125], ["Pd", "4b", 0, 0.25, 0.375], ["Pd", "32i", 0.1225, 0.0497, 0.1863], ["As", "8d", 0, 0, 0.5]], "relaxed_in": "r²SCAN", "before_relaxation": {"source": "a calculated one from the Alexandria database", "space_group": "I4_1/amd", "origin_choice": 2, "cell": {"a": 11.079, "c": 6.799}, "sites": [["Sr", "4a", 0, 0.75, 0.125], ["Pd", "4b", 0, 0.25, 0.375], ["Pd", "32i", 0.1225, 0.0498, 0.1861], ["As", "8d", 0, 0, 0.5]]}}, "notes_on_the_results": {"notes": ["Through its 4 As, Sr shares edges with 2 Pd, and corners with 4 Sr (Sr–As–Sr 180°) and 36 Pd. Through its 4 As, Pd1 shares edges with 2 Sr and 8 Pd, and corners with 4 Sr and 20 Pd (Pd–As–Pd 116 to 180°). Through its 2 As, Pd2 shares edges with 2 Pd, and corners with 4 Sr and 14 Pd (Pd–As–Pd 63 to 180°).", "The relaxed crystal is itself among the listed phases, one from Alexandria.", "No lower state came from starting with parallel spins."]}, "run_times": {"relaxation_and_ground_state": ["The learned potential PET-MAD, first guess at the structure, which DFT may not use (24 atoms): 21 s on 4 vCPUs (AMD EPYC).", "r²SCAN single point, 2 runs (24 atoms): 33 s (32 k-points, spin-polarised) and 49 s (96 k-points, light settings) on 4 vCPUs (Intel Xeon).", "r²SCAN single point, 3 runs (24 atoms): from 20 s to 36 s (both of those: 96 k-points, spin-polarised, light settings) on 16 vCPUs (Intel Xeon), summing to 79 s.", "r²SCAN relaxation, 2 runs (24 atoms): 22 s (96 k-points, 6 steps) and 42 s (256 k-points, 4 steps) on 16 vCPUs (Intel Xeon).", "r²SCAN single point with band energies (24 atoms, 108 k-points, bands at 72 k-points): 29 s on 16 vCPUs (Intel Xeon).", "Together these used 53 vCPU-minutes."]}}